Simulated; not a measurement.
{"formula": "MgGa2Te4", "space_group": "R-3m", "property": "refractive index and optical absorption", "method": {"name": "r²SCAN+rVV10 by independent particles, moved to HSE06's gap, without excitons, local fields, phonons or spin–orbit coupling", "program": "dft", "known_error": "In our test on PbTe, whose gap spin–orbit coupling nearly closes, this method falsely made it a solar cell of 28% efficiency."}, "notes": ["The remaining notes are on the crystal's structure and ground state.", "With spin–orbit coupling a gap in r²SCAN+rVV10 is usually too narrow, so it needn't be nearer the real one than the gap without."], "caution": "Some of these results are doubtful; see the notes after them.", "structure": {"cell": {"a": 4.217, "c": 41.854}, "sites": [["Mg", "3a", 0, 0, 0], ["Ga", "6c", 0, 0, 0.2365], ["Te", "6c", 0, 0, 0.1251], ["Te", "6c", 0, 0, 0.2969]], "relaxed_in": "r²SCAN+rVV10", "starting_structure": "a guess, made by putting other elements into a known structure and scaling its cell"}, "values": {"refractive_index_at_long_wavelengths": 2.94, "electronic_permittivity": 8.62, "refractive_index_at_589_nm": 3.23, "refractive_index_at_589_nm_by_polarisation": {"across c": 3.06, "along c": 3.55}, "birefringence_at_long_wavelengths": 0.19, "birefringence_at_589_nm": 0.488, "abbe_number": null, "onset_of_direct_absorption_at_1_per_μm_eV": 1.28, "onset_above_band_gap_eV": 0.65, "onset_of_direct_absorption_at_10_per_μm_eV": 2.47, "direct_absorption_at_589_nm_per_μm": 3.1, "efficiency_of_an_ideal_solar_cell_0.5_μm_thick_by_direct_absorption_percent": 13.6}, "ground_state": {"method": "r²SCAN+rVV10", "program": "dft", "energy_above_hull_meV_per_atom": 27, "magnetic_order": "none"}, "notes_on_the_results": {"notes": ["Spin–orbit coupling takes much of HSE06's gap, so this spectrum, which lacks it, may be far from the real one.", "Every transition is moved up by 0.36 eV, which makes the least direct gap 0.64 eV, as in HSE06. That is also its band gap, to within 0.02 eV.", "The transition across r²SCAN+rVV10's least direct gap, at Γ, is weak: its Kane energy 2|p|²/m is 0.48 eV, as a mean over polarisations (0.72 across c and 0.00 along c). That is summed over the 2 transitions within about 0.03 eV of the lowest. The first transition at that point whose mean Kane energy is 1 eV or more lies 0.89 eV higher.", "Direct absorption that is under 1 per μm, but can still matter in a thick piece, begins at the least direct gap of 0.64 eV.", "Some polarisation reaches 1 per μm at 1.27 eV, and at 1.54 eV all of them do, a spread of 0.27 eV. By axis, it is first reached at 1.27 eV across c and 1.54 eV along c.", "Up to 8 eV, the mean ε₂, smoothed by 0.1 eV, has peaks of 1.2 at 1.7 eV, 16 at 4.3 eV and 13 at 5.5 eV.", "Light of 589 nm lies above the direct gap, so the index there is the real part of a complex one, which we haven't tested and which can change fast with the wavelength. The mean index rises by 0.4249 from 656 to 486 nm, for an Abbe number of 5.3, which doesn't count, since the crystal absorbs at or near those wavelengths.", "Sunlight (AM1.5G) offers 61.4 mA/cm² above the band gap of 0.63 eV, of which a film 500 nm thick on a mirror, with no reflection at its front, absorbs 42.7. With only the radiative loss of a perfect absorber with that gap, a film's efficiency would be 13.6%. That is as uncertain as the absorption near the edge.", "The shift exceeds the gap that it corrects, so the strength of the absorption near the edge is uncertain. Local fields would lower the index and the absorption most for light polarised perpendicular to its layers. In our tests on four layered semiconductors, that index less the one within the layers was 0.2 to 0.6 too high, so a large birefringence may be half the real one, and a small one many times too small or of the wrong sign. If p, d or f levels of Te form a band edge, spin–orbit coupling mixes them, which can brighten a weak or forbidden transition, though not one that parity forbids, and can shrink the spread between polarisations.", "Spin–orbit coupling, which is left out, narrows the least direct gap by 0.28 eV, and may move the onsets by as much. The absorption at 589 nm could then be much stronger. A solar cell's efficiency could be far from this one.", "The onsets share the error of HSE06's gap. In our tests on 27 semiconductors to which it gave under 1 eV, HSE06 missed the measured gap by 0.2 eV on average.", "The remaining notes are on the crystal's structure and ground state.", "The crystal lies 27 meV per atom above another structure of this formula, one built by analogy with a form of ZnGa₂Te₄, in space group I-4.", "In r²SCAN+rVV10, a gap as narrow as this crystal's is often half the real one, or less."]}, "run_times": {"this_property": ["HSE06 single point with band energies, 2 runs (7 atoms, 100 k-points): 33 s (bands at 4 k-points) and 38 s (bands at 3 k-points) on 16 vCPUs (AMD EPYC).", "r²SCAN+rVV10 single point with independent-particle optics (7 atoms, 169 k-points, 89 bands, k·p interpolation between the k-points): 34 s on 4 vCPUs (AMD EPYC).", "r²SCAN+rVV10 single point with independent-particle optics (7 atoms, 169 k-points, 1 k-point for the optics, 10 empty bands): 20 s on 4 vCPUs (AMD EPYC).", "Together these used 23 vCPU-minutes."]}}